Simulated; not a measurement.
{"formula": "La3RhPd", "space_group": "P-1", "property": "Bader charges", "method": {"name": "r²SCAN, with Bader's analysis of the density", "program": "our DFT code", "known_error": "In our tests on over 100 crystals, our DFT code's and VASP's mean charges of an element differed by 0.01 e in the median, and by about 0.3 e at most, in perchlorates, where our DFT code's match a calculation with all the electrons."}, "notes": ["Sites are numbered by element in the order of the structure's list, and are given only where an element's atoms differ by 0.05 e or more.", "A Bader charge is not an oxidation state: in a salt it's usually smaller, and in an alloy it also counts how the atoms share the space.", "Our own script averages the atoms' charges, and gives any maximum of the density on a bond between two like atoms of a non-metal or metalloid to those atoms.", "Electrons between the atoms, as in an electride, count as an atom's unless the density has a maximum there."], "structure": {"cell": {"a": 6.243, "b": 6.786, "c": 7.818, "alpha": 77.3, "beta": 88.02, "gamma": 64.22}, "sites": [["La", "2i", 0.0839, 0.1663, 0.1427], ["La", "2i", 0.2552, 0.1766, 0.6469], ["La", "2i", 0.4486, 0.5074, 0.2333], ["Rh", "2i", 0.4009, 0.8554, 0.9519], ["Pd", "2i", 0.2254, 0.8236, 0.4731]], "relaxed_in": "r²SCAN", "starting_structure": "a calculated one from the Alexandria database"}, "values": {"mean_charges_e": {"La": 1.07, "Rh": -1.68, "Pd": -1.52}, "charges_of_unlike_sites_e": {"La1": 1.14, "La2": 1.1, "La3": 0.96}, "mean_basin_volumes_Å3": {"La": 28.4, "Rh": 29.3, "Pd": 30.4}}, "ground_state": {"method": "r²SCAN", "program": "our DFT code", "energy_above_hull_meV_per_atom": 49, "magnetic_order": "none"}, "notes_on_the_results": {"notes": ["The remaining notes are on the crystal's structure and ground state.", "Another structure of this formula, one from Alexandria in space group P2_1/c, lies 20 meV per atom below the crystal."]}, "run_times": {"this_property": ["Our DFT code, r²SCAN single point with Bader charges (10 atoms, 336 k-points): 36 s on 16 vCPUs (Intel Xeon)."]}}